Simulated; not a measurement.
{"formula": "YZr2Co3", "space_group": "P4/mmm", "property": "magnetic ground state among collinear orders", "method": {"name": "r²SCAN", "program": "dft", "known_error": "On metals of V to Ni other than oxides and halides in our tests, it told rightly whether a magnet has a net moment or is an antiferromagnet in 82 of 96, made strong magnets' net moments 14% too large on average, and gave moments to 13 of 22 that have no magnetic order. Its competing phases and elements may have used any of our builds. Put on one zero, their energies agreed within 0.13 meV per atom in nine of ten, but about one magnetic run in fifty ended in another state."}, "notes": ["The moments are spins alone, and a site's is that within a sphere whose radius is about 0.4 of its atom's shortest bond.", "A label such as Co1 counts that element's sites, in the structure's order.", "The polarisation is averaged over about 0.1 eV.", "Moments that are too large can reverse the polarisation's sign, as they do in iron.", "In our tests r²SCAN made most magnetic metals' net moments too large, a few by over half. A weak moment can be several times too large, and even a large one may not be real."], "caution": "Some of these results are doubtful; see the notes after them.", "structure": {"cell": {"a": 3.254, "c": 9.873}, "sites": [["Y", "1a", 0, 0, 0], ["Zr", "2g", 0, 0, 0.3372], ["Co", "1d", 0.5, 0.5, 0.5], ["Co", "2h", 0.5, 0.5, 0.192]], "relaxed_in": "r²SCAN", "starting_structure": "a calculated one from the Alexandria database"}, "values": {"magnetic_order": "ferromagnetic", "kind_of_order_is_decided_in_this_method": true, "net_moment_μB_per_formula_unit": 2.35, "magnetisation_T": 0.26, "site_moments_μB": {"Y": -0.19, "Zr": -0.29, "Co1": 1.42, "Co2": 1.4}, "spin_polarisation_at_fermi_level_percent": 45, "list_of_orders": [{"order": "parallel spins", "energy_meV_per_magnetic_atom": 0}, {"order": "spins opposed in half of the Co1–Co2 pairs at 3.04 Å, none of the Co1–Co1 pairs at 3.25 Å and none of the Co2–Co2 pairs at 3.80 Å", "energy_meV_per_magnetic_atom": 10.8}, {"order": "spins opposed in all of the Co1–Co2 pairs at 3.04 Å, none of the Co1–Co1 pairs at 3.25 Å and none of the Co2–Co2 pairs at 3.80 Å", "energy_meV_per_magnetic_atom": 25}]}, "ground_state": {"method": "r²SCAN", "program": "dft", "energy_above_hull_meV_per_atom": 0}, "notes_on_the_results": {"notes": ["By their coarse meshes of k-points, the list's energies can be several meV off.", "The opposed moments on Zr are too small to count in the order's name, and over 0.5 μB they would make it ferrimagnetic.", "This is the lowest state found from 15 collinear starts. The list's distances and energies, per Co, are from rougher runs with fewer k-points, on the structure relaxed from parallel spins. With the two compared states relaxed and with the full k-points, the best other state lies 9.3 meV per Co higher. The list leaves out further states, from +41 up."]}}